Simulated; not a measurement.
{"formula": "SrCaSi", "space_group": "Pnma", "property": "point defect", "of": {"defect": "Li on Sr's site"}, "method": {"name": "DD-RSH-CAM supercell at one k-point, with the atoms held where r²SCAN left them after a search in PBEsol, and corrected for its size", "program": "VASP 6.6.1, with our DFT code for the band gap and the permittivities, and pydefect 0.10.1 for the correction", "known_error": "Four deep acceptors' levels were 0.4 to 1.2 eV deeper than measured."}, "notes": ["Charges from +1 to −1 were calculated, in a supercell of 48 atoms whose images lie 12.2 Å apart. There, at one mean-value k-point, away from Γ, VASP relaxed ten defect structures with PBEsol, and then, with r²SCAN, the best at each charge that the defect held. A relaxation stops, often at its first step in the second functional, once it is predicted to gain under 4 meV more in the first or 8 meV in the second, and that gain is counted. One that runs out of steps may have up to 50 meV left. The size correction (after Kumagai and Oba) uses a static permittivity of 23 to 26 by axis.", "Only the nearest neighbours are listed, so longer bonds may be left out.", "A shallow level's depth isn't the hybrid's own, since the model takes its mass and permittivity from the study in r²SCAN."], "caution": "Some of these results are doubtful; see the notes after them.", "values": {"host_band_gap_eV": 0.81, "stable_charges": [0, -1], "transition_levels": [{"charges": "0/-1", "above_valence_band_eV": 0.01, "below_conduction_band_eV": 0.79, "kind": "shallow acceptor"}]}, "structure": {"cell": {"a": 8.098, "b": 4.933, "c": 9.097}, "sites": [["Sr", "4c", 0.0222, 0.25, 0.1794], ["Ca", "4c", 0.1475, 0.25, 0.5744], ["Si", "4c", 0.2681, 0.25, 0.895]], "relaxed_in": "r²SCAN", "starting_structure": "a measured one from the Crystallography Open Database"}, "ground_state": {"method": "r²SCAN", "program": "our DFT code", "energy_above_hull_meV_per_atom": 0, "magnetic_order": "none"}, "notes_on_the_results": {"notes": ["VASP then ran DD-RSH-CAM on two of the defect's structures and on the perfect cell, with the atoms held. Those are the states that were stable in r²SCAN or might become so, and the hybrid hasn't tested any other charge. The valence-band top is the perfect cell's highest level, moved by r²SCAN's step from its k-point to the true top, and the gap of 0.8 eV is DD-RSH-CAM's by our DFT code. DD-RSH-CAM's share of exact exchange falls from 100% at short range to 8% at long range, which is the inverse of the crystal's electronic permittivity, and is half way between at 0.4 Å.", "As the Fermi level rises through the gap, the defect's charge goes from 0 to −1. (0/−1) is shallow: no deeper state of its hole was found, and a hydrogen-like model with a calculated band mass of 0.65 free-electron masses binds it by roughly 0.015 eV. No positive state was found to be stable in the gap.", "Counting from the valence-band top, the study from r²SCAN's energies, in HSE06's gap of 0.9 eV, has (0/−1) shallow, about 0.015 eV from the valence-band top by a hydrogen-like model.", "At a charge of −1, it has 3 Si at 2.91 to 3.61 Å and 5 Ca at 3.49 to 3.69 Å, where Sr had 5 Si at 3.26 to 3.58 Å and 6 Ca at 3.60 to 3.81 Å (of which 1 Ca is now 3.94 Å away and 2 Si are now 3.81 to 3.86 Å away), and lies 0.4 Å off the site.", "In DD-RSH-CAM some of the charge is in a band at a charge of 0, so that state is left out.", "These further numbers aren't settled. A state at a charge of 0 isn't counted, since some of the charge is in a band. If it is counted, then by DD-RSH-CAM's own states, at 0 and −1, (0/−1) lies 0.19 eV above the valence-band top. The energy of so spread a hole depends on the cell. At its one k-point, the perfect crystal's highest filled level lies 0.05 eV below the valence-band top, and the hole gains up to 0.14 eV by exchange with itself.", "The remaining notes are on the crystal's structure and ground state.", "At its size, the gap in r²SCAN is typically 20 to 40% too narrow, by our tests, and can be under half the real one."]}, "run_times": {"this_property": ["Our DFT code, r²SCAN DFPT permittivity and Born charges with their ground state (12 atoms, 108 k-points, 500-point k-mesh for the density and further k-points of its own for the field's response): 1.8 min on 16 vCPUs (AMD EPYC).", "Our DFT code, RPA@r²SCAN dielectric matrix at one q-point with its ground state (12 atoms, 2 k-points, 1,516 empty bands, 150 eV screening cutoff): 58 s on 16 vCPUs (AMD EPYC).", "Our DFT code, DD-RSH-CAM single point (12 atoms, 54 k-points): 2.1 min on 16 vCPUs (AMD EPYC).", "Our DFT code, DD-RSH-CAM's screened stand-in single point with band energies (12 atoms, 54 k-points, bands at 3 k-points): 2.8 min on 16 vCPUs (AMD EPYC).", "Our DFT code, r²SCAN single point (12 atoms, 45 k-points): 8 s on 4 vCPUs (AMD EPYC).", "Our DFT code, HSE06 single point with band energies (12 atoms, 54 k-points, bands at 3 k-points): 2.5 min on 16 vCPUs (AMD EPYC).", "Our DFT code, r²SCAN single point with band energies (12 atoms, 54 k-points, bands at 4 k-points): 9 s on 4 vCPUs (AMD EPYC).", "Our DFT code, r²SCAN DFPT Γ-point phonons, permittivity and Born charges with their ground state (12 atoms, 108 k-points, 500-point k-mesh for the density and further k-points of its own for the field's response): 2.3 min on 16 vCPUs (AMD EPYC).", "pydefect, finite-size charge corrections, 10 runs: 2 to 3 s each on 4 vCPUs (AMD EPYC), summing to 22 s.", "Its runs, timed or not, include those on the perfect crystal, and the semilocal search for the defect's structures."]}}